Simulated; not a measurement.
{"material": "amorphous SiO₂/largely crystalline HfO₂ with an oxide layer of 75% La and 25% Li", "family": "dipole layers between amorphous silica and largely crystalline hafnia", "design": {"dopant": "La", "codopant": "Li", "share": 25}, "added_cations_1e14_per_cm2": {"La": 5.44, "Li": 1.81}, "method": "Learned potentials made this structure. NEP89 quenched the two films, and PET-MAD relaxed them, and then, with every mass set to 25 u, melted the middle of the stack at 5000 K, held it at 3200 K for 4.5 ps, cooled it to 1400 K in 9 ps and then to 100 K, and relaxed it. r²SCAN at 500 eV (PAW, Γ point, dipole correction) then relaxed it for up to 12 steps, towards 0.12 eV/Å. Atoms tagged 0 stayed where the potentials put them, and those tagged 2 moved as one body. The undoped stacks' and crystalline oxides' values were calculated beforehand in the DFT code, with the same PAW files. A threshold shift is the vacuum step of a blank, which is the same stack with a layer of HfO₂, less this stack's.", "check_against_measurements": "This method missed its check: for six elements, differences between mean shifts were 0.32 V off, where 0.25 was allowed and predicting no change gives 0.44. That supports a large change's direction, and not its size. The other quantities are unchecked. No measured shift was compared for Li.", "limits": "There is no silicon channel, gate metal or fixed charge, and the layer was put at the interface by hand. The potentials have no explicit long-range electrostatics. PET-MAD's energies favour large dipoles more than r²SCAN's do, so it probably exaggerates differences between layers. The slab's free faces can set its gap. The melt's height is fixed by an assumed volume for each oxide, which the added thickness mostly repeats.", "note": "This is one small glass. Its step scatters from glass to glass by 0.6 to 1.2 V, depending on the layer, so only the mean of many is a prediction. A state's shares are as the DFT code divides it among the atoms, and another division would give other shares.", "zero_of_the_shifts": "The blank only adds HfO₂ to HfO₂, which should shift nothing, yet its vacuum step lies 0.26 ± 0.05 V from that of the stack with no layer, for an unknown cause. So the zero of these shifts is unsure by about that much, and those from the blank were mostly more negative than the measured ones.", "threshold_shift_of_all_cells_V": {"mean": -0.738, "standard_error": 0.068, "cells": 127, "mean_from_the_stack_with_no_layer": -0.471}, "r2SCAN": {"vacuum_step_hafnia_less_silica_eV": 0.062, "slab_gap_eV": 3.987, "highest_filled_state_shares": {"O": 0.95, "Si": 0.0, "Hf": 0.05, "La": 0.0, "Li": 0.0}, "lowest_empty_state_shares": {"O": 0.53, "Si": 0.13, "Hf": 0.04, "La": 0.29, "Li": 0.01}, "threshold_shift_V": -0.796, "largest_force_left_eV_per_angstrom": 0.265, "dopants": {"La": {"effective_coordination_number": 4.64, "oxygen_bond_angstrom": 2.374, "share_of_its_oxygens_on_Si": 0.58, "share_of_its_oxygens_on_Hf": 0.54}, "Li": {"effective_coordination_number": 3.72, "oxygen_bond_angstrom": 2.075, "share_of_its_oxygens_on_Si": 0.62, "share_of_its_oxygens_on_Hf": 0.5}}, "Si_O_Si_bridges": 39, "oxygens_on_one_Si": 18, "O_O_bonds": 0}, "structure_from_the_learned_potentials": {"cell_angstrom": [10.5, 10.5, 29.0], "elements": "O O Si O O O O O O O Si O O O Si Si O O Si Si O O Si Si O O Si O Si Si O Si Si Si Si Si O Si Si O Si O Si O O O O O Si O O O O O O Si O O O O O O O Si O O Si O O O O O O Hf Hf Hf O O O Hf O O O O O Hf O O O Hf Hf Hf O O O Hf O O O O O Hf O O O O O O O Hf O O O O Hf O Hf O O Hf Hf O O O Hf O O O O O Hf O Hf Hf Hf Hf O Hf O O O Hf O Hf La O La O La O O La O O O O O Li La Li O La", "tags": "101000101101001011110110100000111000111111111010111100001000001000010111221122212111221111121222212112122121221211111212211122222221111211122221111111111111111111", "positions_angstrom": [[8.685, 5.878, 9.991], [10.096, 2.97, 6.088], [1.246, 9.667, 11.43], [10.276, 7.886, 8.211], [8.275, 9.634, 7.568], [0.673, 5.413, 7.33], [6.442, 2.28, 12.043], [6.567, 9.819, 5.423], [0.826, 6.056, 9.734], [7.963, 0.371, 11.076], [7.968, 6.648, 6.437], [6.441, 6.871, 13.938], [10.433, 0.871, 7.633], [6.603, 4.826, 8.429], [6.346, 8.313, 13.293], [10.237, 1.318, 6.078], [4.517, 4.218, 12.386], [5.905, 9.528, 14.23], [8.638, 9.491, 11.435], [3.348, 4.971, 11.54], [8.426, 7.992, 5.581], [3.685, 1.575, 10.969], [1.525, 10.269, 16.712], [3.906, 7.888, 7.987], [3.996, 6.25, 10.838], [9.047, 0.356, 5.454], [1.273, 0.52, 8.464], [5.052, 3.951, 6.608], [8.095, 9.594, 5.955], [8.754, 8.41, 8.52], [0.669, 10.206, 15.302], [4.94, 7.517, 10.643], [3.201, 2.458, 9.799], [2.573, 0.771, 5.924], [4.541, 2.48, 7.058], [5.128, 10.182, 6.088], [2.12, 0.1, 12.363], [8.206, 2.474, 16.394], [1.262, 6.97, 12.666], [1.869, 8.164, 11.72], [7.114, 5.575, 9.802], [5.269, 8.392, 11.982], [6.122, 3.818, 12.339], [2.784, 3.969, 10.356], [2.14, 5.586, 12.434], [2.347, 10.496, 7.359], [6.825, 4.482, 10.982], [4.578, 6.407, 7.838], [10.066, 5.779, 10.791], [10.18, 9.631, 11.97], [6.349, 6.947, 10.14], [7.854, 8.7, 12.653], [7.896, 7.128, 8.006], [5.435, 1.147, 6.77], [3.135, 2.264, 6.262], [9.962, 4.317, 7.05], [8.627, 8.623, 10.076], [4.354, 2.448, 8.665], [2.32, 7.533, 7.748], [6.473, 6.124, 6.08], [8.878, 5.3, 6.327], [1.109, 0.936, 5.243], [4.226, 8.433, 9.499], [0.96, 6.769, 8.224], [9.624, 3.639, 8.497], [4.681, 8.892, 6.973], [5.628, 5.337, 7.231], [1.776, 1.991, 9.08], [3.78, 10.468, 5.164], [10.078, 4.346, 11.524], [7.294, 1.166, 16.511], [1.153, 10.061, 9.792], [5.736, 5.678, 21.825], [6.991, 2.176, 23.407], [8.621, 4.261, 18.668], [5.427, 2.163, 19.65], [8.46, 5.68, 22.012], [5.737, 2.176, 21.824], [5.699, 0.427, 23.781], [5.735, 5.504, 19.666], [5.698, 7.433, 23.781], [4.994, 8.943, 17.9], [10.253, 6.81, 12.017], [7.702, 8.884, 19.178], [0.444, 3.928, 23.773], [9.576, 7.428, 22.3], [4.64, 5.746, 18.022], [2.191, 7.795, 19.402], [4.418, 3.943, 20.172], [5.815, 9.307, 19.695], [8.474, 0.226, 18.304], [6.993, 9.175, 23.407], [9.114, 2.578, 15.086], [3.212, 2.179, 22.021], [5.74, 9.173, 21.823], [9.574, 3.928, 22.299], [0.445, 0.428, 23.774], [9.92, 5.41, 17.612], [8.461, 9.177, 22.013], [1.659, 3.285, 18.784], [2.347, 6.096, 16.865], [4.324, 7.431, 22.311], [1.016, 4.055, 14.818], [8.141, 7.426, 23.83], [2.886, 3.928, 23.833], [4.87, 7.426, 20.081], [5.698, 3.93, 23.782], [1.815, 0.51, 20.139], [8.139, 3.928, 23.825], [1.736, 9.177, 23.406], [9.753, 3.708, 20.174], [0.444, 7.428, 23.774], [1.02, 7.197, 14.233], [2.336, 1.182, 16.538], [9.91, 3.794, 13.724], [4.733, 2.177, 17.792], [0.595, 1.988, 19.75], [0.487, 5.672, 21.817], [9.633, 0.421, 20.062], [1.738, 5.676, 23.405], [6.993, 5.678, 23.406], [10.376, 7.679, 16.645], [4.566, 0.37, 20.239], [6.781, 0.708, 19.17], [9.574, 0.429, 22.301], [3.209, 9.181, 22.021], [2.885, 0.429, 23.836], [3.21, 5.68, 22.019], [0.484, 2.176, 21.819], [8.14, 0.427, 23.828], [4.325, 0.429, 22.312], [10.006, 7.681, 19.846], [0.596, 5.964, 15.98], [0.906, 9.274, 19.774], [8.79, 7.499, 18.064], [4.326, 3.93, 22.31], [9.253, 5.589, 14.649], [7.373, 5.551, 15.209], [7.535, 3.962, 16.639], [0.486, 9.173, 21.819], [8.457, 2.177, 22.012], [1.738, 2.178, 23.405], [2.884, 7.428, 23.834], [3.503, 7.512, 17.98], [4.925, 0.517, 12.445], [7.606, 6.949, 16.507], [1.713, 1.494, 14.138], [6.835, 3.655, 19.438], [3.152, 3.768, 17.369], [0.45, 10.267, 17.966], [8.57, 9.355, 16.914], [9.414, 8.782, 14.921], [7.645, 6.036, 19.084], [9.132, 2.294, 17.824], [4.016, 1.275, 14.343], [2.637, 9.089, 16.852], [10.14, 2.146, 12.641], [0.85, 6.223, 19.976], [8.696, 2.461, 10.782], [0.905, 3.881, 9.29], [6.948, 4.231, 13.647], [4.884, 0.316, 16.315]]}, "structure_after_r2SCAN": {"cell_angstrom": [10.5, 10.5, 29.0], "elements": "O O Si O O O O O O O Si O O O Si Si O O Si Si O O Si Si O O Si O Si Si O Si Si Si Si Si O Si Si O Si O Si O O O O O Si O O O O O O Si O O O O O O O Si O O Si O O O O O O Hf Hf Hf O O O Hf O O O O O Hf O O O Hf Hf Hf O O O Hf O O O O O Hf O O O O O O O Hf O O O O Hf O Hf O O Hf Hf O O O Hf O O O O O Hf O Hf Hf Hf Hf O Hf O O O Hf O Hf La O La O La O O La O O O O O Li La Li O La", "tags": "101000101101001011110110100000111000111111111010111100001000001000010111221122212111221111121222212112122121221211111212211122222221111211122221111111111111111111", "positions_angstrom": [[8.743, 5.977, 9.928], [10.096, 2.97, 6.088], [1.097, 9.692, 11.398], [10.276, 7.886, 8.211], [8.275, 9.634, 7.568], [0.673, 5.413, 7.33], [6.47, 2.41, 11.816], [6.567, 9.819, 5.423], [0.893, 6.051, 9.716], [7.665, 0.218, 11.29], [7.968, 6.648, 6.437], [6.145, 6.676, 13.822], [10.433, 0.871, 7.633], [6.603, 4.826, 8.429], [6.212, 8.166, 13.27], [10.237, 1.318, 6.078], [4.665, 4.326, 12.452], [5.864, 9.423, 14.182], [8.475, 9.37, 11.492], [3.463, 4.969, 11.546], [8.426, 7.992, 5.581], [3.754, 1.298, 10.856], [1.504, 10.381, 16.514], [3.906, 7.888, 7.987], [4.073, 6.158, 10.66], [9.047, 0.356, 5.454], [1.273, 0.52, 8.464], [5.052, 3.951, 6.608], [8.095, 9.594, 5.955], [8.754, 8.41, 8.52], [0.663, 10.332, 15.108], [4.936, 7.501, 10.576], [3.245, 2.348, 9.842], [2.573, 0.771, 5.924], [4.541, 2.48, 7.058], [5.128, 10.182, 6.088], [1.835, 0.277, 12.24], [8.12, 2.488, 16.231], [1.308, 6.982, 12.605], [1.813, 8.236, 11.673], [7.17, 5.687, 9.722], [5.181, 8.333, 11.947], [6.254, 3.933, 12.244], [2.874, 3.824, 10.512], [2.275, 5.66, 12.397], [2.347, 10.496, 7.359], [6.863, 4.678, 10.94], [4.578, 6.407, 7.838], [10.107, 5.741, 10.721], [10.031, 9.547, 11.966], [6.377, 7.06, 10.034], [7.763, 8.427, 12.638], [7.896, 7.128, 8.006], [5.435, 1.147, 6.77], [3.135, 2.264, 6.262], [9.962, 4.317, 7.05], [8.575, 8.679, 10.047], [4.354, 2.448, 8.665], [2.32, 7.533, 7.748], [6.473, 6.124, 6.08], [8.878, 5.3, 6.327], [1.109, 0.936, 5.243], [4.198, 8.45, 9.482], [0.96, 6.769, 8.224], [9.624, 3.639, 8.497], [4.681, 8.892, 6.973], [5.628, 5.337, 7.231], [1.796, 1.966, 9.106], [3.78, 10.468, 5.164], [10.118, 4.259, 11.323], [7.21, 1.179, 16.301], [1.006, 10.045, 9.748], [5.621, 5.728, 21.578], [6.876, 2.226, 23.16], [8.534, 4.301, 18.483], [5.371, 2.21, 19.434], [8.344, 5.73, 21.765], [5.622, 2.227, 21.578], [5.584, 0.477, 23.534], [5.664, 5.567, 19.438], [5.582, 7.483, 23.534], [4.942, 8.973, 17.67], [10.303, 6.707, 11.991], [7.603, 8.924, 18.943], [0.329, 3.979, 23.526], [9.461, 7.479, 22.053], [4.649, 5.834, 17.749], [2.122, 7.843, 19.192], [4.304, 4.004, 19.873], [5.724, 9.366, 19.468], [8.395, 0.263, 18.124], [6.878, 9.225, 23.16], [9.104, 2.592, 14.989], [3.097, 2.229, 21.774], [5.625, 9.224, 21.576], [9.459, 3.978, 22.052], [0.33, 0.478, 23.527], [9.814, 5.426, 17.402], [8.346, 9.228, 21.766], [1.531, 3.328, 18.546], [2.28, 6.117, 16.715], [4.208, 7.481, 22.064], [0.866, 4.111, 14.549], [8.026, 7.477, 23.583], [2.771, 3.979, 23.586], [4.757, 7.472, 19.835], [5.583, 3.981, 23.535], [1.734, 0.567, 19.992], [8.024, 3.979, 23.578], [1.621, 9.227, 23.159], [9.672, 3.756, 19.954], [0.329, 7.478, 23.527], [1.051, 7.25, 14.154], [2.371, 1.265, 16.322], [9.665, 3.837, 13.561], [4.735, 2.25, 17.563], [0.509, 2.013, 19.508], [0.372, 5.723, 21.57], [9.553, 0.441, 19.842], [1.622, 5.726, 23.158], [6.878, 5.729, 23.159], [10.365, 7.684, 16.489], [4.461, 0.426, 19.984], [6.691, 0.744, 18.97], [9.46, 0.479, 22.054], [3.094, 9.231, 21.774], [2.77, 0.479, 23.589], [3.095, 5.73, 21.772], [0.369, 2.226, 21.572], [8.025, 0.477, 23.581], [4.21, 0.479, 22.065], [9.943, 7.746, 19.592], [0.528, 5.946, 15.815], [0.858, 9.344, 19.558], [8.744, 7.557, 17.866], [4.211, 3.981, 22.062], [9.198, 5.69, 14.529], [7.325, 5.61, 15.116], [7.416, 3.976, 16.442], [0.371, 9.224, 21.572], [8.342, 2.228, 21.765], [1.623, 2.228, 23.158], [2.769, 7.479, 23.587], [3.436, 7.57, 17.771], [5.195, 0.526, 12.352], [7.59, 7.123, 16.213], [1.754, 1.674, 13.999], [6.766, 3.721, 19.287], [3.168, 3.871, 17.294], [0.461, 10.456, 17.786], [8.657, 9.423, 16.753], [9.468, 8.806, 14.753], [7.549, 6.095, 18.814], [9.008, 2.336, 17.667], [4.09, 1.355, 14.11], [2.576, 9.17, 16.675], [9.844, 2.134, 12.5], [0.782, 6.29, 19.738], [8.658, 2.306, 10.672], [0.862, 3.803, 9.433], [7.28, 4.211, 13.46], [4.806, 0.354, 16.137]]}, "run_times": ["melt and quench of 2 cells with the learned potential PET-MAD, 64 runs (162 atoms): 2,010 to 5,324 s each on 4 vCPUs (AMD EPYC, Intel Xeon).", "r²SCAN relaxation, 127 runs (162 atoms): 122 to 1,111 s each on 16 vCPUs (AMD EPYC, Intel Xeon).", "HSE06 single point, 4 runs (162 atoms): 418 to 564 s each on 16 vCPUs (AMD EPYC)."]}